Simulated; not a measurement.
{"formula": "Sr2AgAu3Ga4", "space_group": "P-4m2", "property": "Mössbauer parameters", "of": {"nucleus": "197Au"}, "method": {"name": "r²SCAN", "program": "dft", "known_error": "Those of linear gold(I) were 11 to 38% too small, and those of square-planar gold(III) up to 1.9 mm/s off, most of all where the measured one is near zero."}, "notes": ["Spin–orbit coupling is left out, which can move the gradients at and beside Au. In our tests it moved some heavy elements' by next to nothing, and Bi's in Bi₂Se₃ by over half.", "The line was fitted to shifts from −1.47 to +2.45 mm/s, so one outside that range may be further off."], "caution": "Some of these results are doubtful; see the notes after them.", "values": {"sites": {"Au1": {"isomer_shift_mm_per_s": null, "quadrupole_splitting_mm_per_s": 0.64, "Vzz_1e21_V_per_m2": 6.03, "asymmetry": 0, "Vzz_axis": "along c"}, "Au2": {"isomer_shift_mm_per_s": null, "quadrupole_splitting_mm_per_s": -0.05}}}, "structure": {"cell": {"a": 4.487, "c": 10.633}, "sites": [["Sr", "2g", 0, 0.5, 0.2522], ["Ag", "1a", 0, 0, 0], ["Au", "1b", 0.5, 0.5, 0], ["Au", "2g", 0, 0.5, 0.6291], ["Ga", "1c", 0.5, 0.5, 0.5], ["Ga", "1d", 0, 0, 0.5], ["Ga", "2g", 0, 0.5, 0.8721]], "relaxed_in": "r²SCAN", "starting_structure": "a calculated one from the Alexandria database"}, "ground_state": {"method": "r²SCAN", "program": "dft", "energy_above_hull_meV_per_atom": 3, "magnetic_order": "none"}, "notes_on_the_results": {"notes": ["The parameters are for atoms at rest. Velocities are for the γ ray of 77.3 keV. The splitting has the sign of eQVzz, for the ground level's tabulated quadrupole moment Q of +547 mb (Stone, IAEA, INDC(NDS)-0833, 2021). A site's number counts its element's sites in the structure's order.", "At Au1 the isomer shift comes out as +3.82 mm/s.", "At Au2 the isomer shift comes out as +4.77 mm/s.", "At Au2, a coarser mesh of k-points changes the quadrupole splitting by 0.04 mm/s.", "So its gradient, in 10²¹ V/m², isn't given as a value: Vzz = −0.41 at right angles to c and η = 0.60.", "By Löwdin's projections in the DFT code, Au1's d orbitals hold 9.60 electrons, and dxy + dx²−y² − (dxz + dyz)/2 − dz² is 0.00, with z along the axis of Vzz; Au2's d orbitals hold 9.55 electrons, and dxy + dx²−y² − (dxz + dyz)/2 − dz² is +0.01, with z along the axis of Vzz. These counts move charge from anions to cations, so they compare only between sites with like neighbours, and to about 0.03 electron. A positive imbalance makes Vzz more positive, but uneven p orbitals, which aren't counted, often outweigh it.", "The isomer shift is against a source in Pt, from the density at the nucleus by a straight line that is fitted to the measured shifts of 12 sites. It misses those by nearly a fifth of their range, so the shift isn't given as a value."]}, "run_times": {"this_property": ["r²SCAN single point with electric field gradients (10 atoms, 1,960 k-points): 88 s on 4 vCPUs (Intel Xeon).", "r²SCAN single point with electric field gradients on a coarser k-mesh as a check (10 atoms, 864 k-points): 68 s on 4 vCPUs (Intel Xeon).", "r²SCAN single point (10 atoms, 432 k-points): 36 s on 4 vCPUs (AMD EPYC).", "Together these used 13 vCPU-minutes."]}}